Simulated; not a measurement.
{"formula": "Na2CoPdO4", "space_group": "P2/m", "property": "Bader charges", "method": {"name": "r²SCAN+U (U = 2.3 eV on Co), with Bader's analysis of the density", "program": "our DFT code", "known_error": "In our tests on over 100 crystals, our DFT code's and VASP's mean charges of an element differed by 0.01 e in the median, and by about 0.3 e at most, in perchlorates, where our DFT code's match a calculation with all the electrons."}, "notes": ["Sites are numbered by element in the order of the structure's list, and are given only where an element's atoms differ by 0.05 e or more.", "A Bader charge is not an oxidation state: in a salt it's usually smaller, and in an alloy it also counts how the atoms share the space.", "Our own script averages the atoms' charges, and gives any maximum of the density on a bond between two like atoms of a non-metal or metalloid to those atoms.", "The remaining notes are on the crystal's structure and ground state.", "r²SCAN+U can choose the wrong magnetic order, or give one to a crystal that really has none."], "caution": "The crystal's structure or ground state is in some doubt; see the notes after the results.", "structure": {"cell": {"a": 5.462, "b": 2.959, "c": 5.556, "beta": 111.28}, "sites": [["Na", "1a", 0, 0, 0], ["Na", "1e", 0.5, 0.5, 0], ["Co", "1f", 0, 0.5, 0.5], ["Pd", "1g", 0.5, 0, 0.5], ["O", "2m", 0.2038, 0, 0.7082], ["O", "2n", 0.2461, 0.5, 0.3136]], "relaxed_in": "r²SCAN+U (U = 2.3 eV on Co)", "starting_structure": "a calculated one from the Alexandria database"}, "values": {"mean_charges_e": {"Na": 0.87, "Co": 1.51, "Pd": 1.16, "O": -1.1}, "charges_of_unlike_sites_e": {"O1": -1.15, "O2": -1.05}, "mean_basin_volumes_Å3": {"Na": 7.5, "Co": 7.6, "Pd": 13.0, "O": 12.0}}, "ground_state": {"method": "r²SCAN+U", "program": "our DFT code", "energy_above_hull_meV_per_atom": 87, "magnetic_order": "ferromagnetic"}, "notes_on_the_results": {"notes": ["The remaining notes are on the crystal's structure and ground state.", "The gap depends on the magnetic order: on the k-points of the final runs in r²SCAN+U, an order with opposed spins at +1.7 meV per Pd has a gap about 0.4 eV wider than the given order's.", "The crystal has moments on Pd, which has no U, and in our tests on such compounds the gap in r²SCAN+U was typically a third of HSE06's."]}, "run_times": {"this_property": ["Our DFT code, r²SCAN+U single point with Bader charges (8 atoms, 480 k-points, spin-polarised): 26 s on 16 vCPUs (Intel Xeon)."]}}